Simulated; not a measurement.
{"material": "amorphous Al₀.₇Ti₀.₃O₁.₆₅ on GaN", "family": "amorphous insulators on GaN and silicon carbide", "design": {"channel": "GaN", "host": "Al", "guest": "Ti", "share": 0.3, "nitrogen": 0}, "what": "one cell of amorphous Al₀.₇Ti₀.₃O₁.₆₅", "formula": "Al30Ti13O71", "method": "Quenched from the melt with the learned potential PET-MAD, which also gave the vibrations, and relaxed with its cell in r²SCAN (our DFT code). The gap with vibrations is from one snapshot, so its difference from the gap at rest is noisy. A gap is at Γ. It passes over one filled level for every 20 anions, and up to as many empty ones that are spread over fewer than ten atoms. The optical permittivity is from r²SCAN in VASP.", "check_against_measurements": {"summary": "Barriers for holes were compared with 18 photoemission values from three groups, mostly of simple oxides on GaN. A change of insulator within one group's values was 0.63 eV off, against 1.03 eV for predicting no change, but among the metal oxides alone it was hardly better than predicting no change. Barriers for electrons failed the same check (1.6 eV off, no better than no change), and oxynitrides, the interface's own dipole and the other properties are unchecked.", "properties": {"barrier for holes": {"bar": "missed, with an error in a change of 0.63 eV, where 0.5 was allowed and predicting no change gives 1.03", "least_change_taken_as_resolved": "0.65 eV"}}, "failed": {"barrier for electrons": "an error in a change of 1.63 eV, against a bar of 0.50 and 1.60 for predicting no change"}}, "known_limit": "Against 12 measured cases on GaN and SiC, ten of this method's conduction edges were within about 0.8 eV, as often high as low. MgO's was about 3 eV too low, and that of an oxide of Al and Ti 1.5 eV too high. So a change in the barrier for electrons between insulators was no better than predicting none.", "caveats": ["By our own rule, a cell is partly crystallised if its cations' strongest Bragg peak is over half a perfect crystal's. Glassy ones have 0.15 to 0.4 of it, and some lie between.", "The hybrid's gaps of these glasses can miss those of real films by about 2 eV either way. Silica's is 9.9 eV against a measured 8.9 (Afanas'ev and Stesmans, 2000), and MgO's barriers on GaN are 2.3 eV for holes and 0.1 for electrons, against a measured 1.2 and 2.8 (Supardan and colleagues, 2019)."], "quench_ps": 14.7, "partly_crystallised": false, "density_g_cm3": 3.116, "optical_permittivity_zz": 3.345, "gap_ev": {"r2scan": 3.578, "hse06": 4.911, "dielectric_dependent_pbe0": 6.199, "dielectric_dependent_pbe0_with_vibrations": 6.059}, "cations": {"Al": {"anions_around": 4.467, "median_bond_angstrom": 1.804}, "Ti": {"anions_around": 5.385, "median_bond_angstrom": 1.933}}, "largest_force_left_ev_angstrom": 0.053, "structure_from_learned_potential": {"lattice_angstrom": [[11.114, 0.0, 0.0], [0.0, 11.114, 0.0], [0.0, 0.0, 11.114]], "sites_fractional": [["O", 0.8014, 0.3604, 0.9485], ["Al", 0.0633, 0.1572, 0.2002], ["O", 0.1499, 0.1789, 0.0617], ["O", 0.3972, 0.1086, 0.0871], ["Al", 0.7708, 0.1595, 0.1231], ["O", 0.4412, 0.5991, 0.9874], ["Ti", 0.2407, 0.909, 0.3188], ["Ti", 0.498, 0.8707, 0.7541], ["Al", 0.8534, 0.1904, 0.689], ["O", 0.2007, 0.3795, 0.6726], ["O", 0.5966, 0.7189, 0.5174], ["Al", 0.4664, 0.3736, 0.3728], ["O", 0.1568, 0.2561, 0.2893], ["Ti", 0.8535, 0.064, 0.4083], ["O", 0.6961, 0.5415, 0.3101], ["Ti", 0.9495, 0.472, 0.0654], ["Al", 0.7025, 0.6431, 0.1827], ["Al", 0.2208, 0.5298, 0.7145], ["O", 0.7246, 0.9435, 0.4377], ["Ti", 0.687, 0.9109, 0.2697], ["O", 0.9833, 0.2361, 0.7677], ["O", 0.7898, 0.8537, 0.8739], ["O", 0.8637, 0.3847, 0.42], ["O", 0.7598, 0.7704, 0.2567], ["O", 0.9538, 0.1807, 0.3259], ["Ti", 0.6407, 0.1241, 0.8855], ["O", 0.8448, 0.1493, 0.5384], ["O", 0.4371, 0.815, 0.9469], ["Ti", 0.4541, 0.9899, 0.1959], ["O", 0.6175, 0.1856, 0.0535], ["O", 0.6095, 0.2736, 0.8275], ["Al", 0.954, 0.653, 0.713], ["O", 0.3405, 0.5212, 0.8173], ["O", 0.9471, 0.5276, 0.6095], ["O", 0.4314, 0.8916, 0.5818], ["O", 0.1162, 0.0106, 0.2432], ["O", 0.0397, 0.6184, 0.3497], ["Al", 0.3962, 0.6482, 0.2958], ["Ti", 0.8903, 0.9416, 0.977], ["O", 0.4266, 0.291, 0.237], ["O", 0.4622, 0.5341, 0.3911], ["Al", 0.2056, 0.3199, 0.5205], ["Al", 0.7215, 0.3891, 0.8132], ["O", 0.3643, 0.2986, 0.9717], ["Al", 0.0077, 0.336, 0.3474], ["Al", 0.1307, 0.2377, 0.7127], ["Ti", 0.2961, 0.796, 0.5687], ["O", 0.3408, 0.8718, 0.167], ["O", 0.1608, 0.9082, 0.6865], ["O", 0.6106, 0.3408, 0.4117], ["O", 0.1288, 0.7954, 0.2419], ["Al", 0.7337, 0.3846, 0.3289], ["O", 0.1849, 0.8971, 0.475], ["O", 0.0425, 0.3822, 0.9602], ["Al", 0.8254, 0.4373, 0.5643], ["Al", 0.5235, 0.7209, 0.0472], ["O", 0.9091, 0.6406, 0.8777], ["O", 0.591, 0.7376, 0.7808], ["O", 0.9633, 0.9313, 0.4081], ["Al", 0.3045, 0.2131, 0.3114], ["Al", 0.1286, 0.6367, 0.217], ["O", 0.3391, 0.7669, 0.396], ["Al", 0.4779, 0.259, 0.0863], ["Al", 0.0065, 0.8941, 0.2556], ["O", 0.5866, 0.9291, 0.1289], ["O", 0.9348, 0.1834, 0.0922], ["O", 0.7647, 0.0626, 0.2518], ["O", 0.7881, 0.5271, 0.104], ["O", 0.9186, 0.8974, 0.1278], ["O", 0.3521, 0.7597, 0.7351], ["Ti", 0.7875, 0.9123, 0.7143], ["O", 0.6937, 0.5266, 0.5607], ["Al", 0.6101, 0.5807, 0.4365], ["Al", 0.7025, 0.3959, 0.0658], ["O", 0.7438, 0.308, 0.1923], ["O", 0.6764, 0.7004, 0.024], ["O", 0.989, 0.0516, 0.8965], ["O", 0.9293, 0.9512, 0.6538], ["O", 0.6952, 0.5465, 0.7994], ["Al", 0.0678, 0.6824, 0.9284], ["O", 0.8064, 0.7303, 0.6867], ["Al", 0.28, 0.1515, 0.9749], ["Al", 0.0427, 0.8911, 0.5583], ["O", 0.5266, 0.0139, 0.8369], ["Al", 0.421, 0.4476, 0.9452], ["O", 0.7626, 0.0847, 0.767], ["Al", 0.6681, 0.6508, 0.6616], ["O", 0.1463, 0.1839, 0.5681], ["O", 0.7913, 0.3378, 0.6806], ["O", 0.5474, 0.4066, 0.0437], ["O", 0.6348, 0.9175, 0.6482], ["Al", 0.2971, 0.8531, 0.0152], ["O", 0.2746, 0.5898, 0.2218], ["O", 0.2499, 0.9824, 0.9432], ["Al", 0.5806, 0.8826, 0.4977], ["O", 0.0457, 0.6139, 0.0779], ["O", 0.1878, 0.1637, 0.8389], ["O", 0.1009, 0.4166, 0.4532], ["O", 0.2317, 0.6149, 0.5727], ["Ti", 0.1215, 0.9663, 0.8329], ["O", 0.038, 0.8412, 0.905], ["O", 0.5293, 0.9236, 0.3446], ["Al", 0.3559, 0.6752, 0.8742], ["O", 0.9886, 0.4126, 0.2052], ["O", 0.5277, 0.6834, 0.2033], ["Al", 0.7507, 0.6861, 0.881], ["O", 0.2265, 0.7227, 0.9614], ["O", 0.0241, 0.7335, 0.5815], ["O", 0.3422, 0.3022, 0.444], ["Ti", 0.0727, 0.586, 0.4981], ["O", 0.3343, 0.0555, 0.3191], ["O", 0.7712, 0.0547, 0.9957], ["Ti", 0.0249, 0.2209, 0.9509], ["O", 0.1046, 0.6132, 0.7842]]}, "structure_after_r2scan": {"lattice_angstrom": [[11.347, -0.067, -0.084], [-0.067, 11.033, 0.122], [-0.084, 0.122, 10.93]], "sites_fractional": [["O", 0.7953, 0.3514, 0.9502], ["Al", 0.065, 0.1615, 0.2065], ["O", 0.1491, 0.1865, 0.0661], ["O", 0.396, 0.1112, 0.0866], ["Al", 0.7755, 0.1596, 0.124], ["O", 0.4452, 0.607, 0.9909], ["Ti", 0.2449, 0.9128, 0.314], ["Ti", 0.4954, 0.8704, 0.7474], ["Al", 0.8478, 0.1905, 0.6866], ["O", 0.1978, 0.3809, 0.6709], ["O", 0.5988, 0.7196, 0.5109], ["Al", 0.4703, 0.3668, 0.3797], ["O", 0.1604, 0.257, 0.2967], ["Ti", 0.8582, 0.0561, 0.4165], ["O", 0.6916, 0.5309, 0.3051], ["Ti", 0.9508, 0.4775, 0.0644], ["Al", 0.7017, 0.6377, 0.1782], ["Al", 0.218, 0.5297, 0.7185], ["O", 0.7308, 0.9308, 0.4341], ["Ti", 0.6933, 0.9072, 0.2652], ["O", 0.9792, 0.2359, 0.7613], ["O", 0.7909, 0.85, 0.8763], ["O", 0.8609, 0.3844, 0.4222], ["O", 0.7568, 0.7636, 0.2564], ["O", 0.9588, 0.1781, 0.3337], ["Ti", 0.6412, 0.1183, 0.8885], ["O", 0.8272, 0.1562, 0.5321], ["O", 0.4353, 0.8211, 0.9402], ["Ti", 0.4625, 0.9919, 0.1922], ["O", 0.6143, 0.1741, 0.0625], ["O", 0.6071, 0.2662, 0.8267], ["Al", 0.9521, 0.6504, 0.7169], ["O", 0.3393, 0.5248, 0.8199], ["O", 0.9441, 0.5274, 0.6114], ["O", 0.4388, 0.8894, 0.5732], ["O", 0.1202, 0.0117, 0.2446], ["O", 0.0392, 0.6287, 0.3494], ["Al", 0.4001, 0.6389, 0.2905], ["Ti", 0.8882, 0.9386, 0.9798], ["O", 0.4294, 0.2898, 0.2394], ["O", 0.4671, 0.5283, 0.3933], ["Al", 0.2038, 0.323, 0.5139], ["Al", 0.7151, 0.3847, 0.814], ["O", 0.3653, 0.3054, 0.975], ["Al", 0.0011, 0.3368, 0.3534], ["Al", 0.1234, 0.2397, 0.708], ["Ti", 0.3093, 0.782, 0.5514], ["O", 0.3452, 0.876, 0.1666], ["O", 0.1307, 0.9446, 0.6909], ["O", 0.6104, 0.3268, 0.4174], ["O", 0.1377, 0.7971, 0.2351], ["Al", 0.7295, 0.3742, 0.3345], ["O", 0.1931, 0.8821, 0.4797], ["O", 0.0337, 0.3879, 0.956], ["Al", 0.823, 0.4395, 0.5658], ["Al", 0.5288, 0.7371, 0.0487], ["O", 0.9126, 0.6363, 0.8826], ["O", 0.5814, 0.7346, 0.7707], ["O", 0.9724, 0.9255, 0.406], ["Al", 0.3059, 0.2141, 0.3124], ["Al", 0.1336, 0.6367, 0.2189], ["O", 0.3509, 0.7597, 0.389], ["Al", 0.4813, 0.258, 0.0866], ["Al", 0.0143, 0.8901, 0.2554], ["O", 0.5793, 0.9082, 0.1215], ["O", 0.9375, 0.1835, 0.0961], ["O", 0.774, 0.0581, 0.254], ["O", 0.7924, 0.5285, 0.1003], ["O", 0.9177, 0.8909, 0.1334], ["O", 0.3474, 0.7636, 0.729], ["Ti", 0.7841, 0.9136, 0.7102], ["O", 0.6948, 0.5281, 0.5577], ["Al", 0.6124, 0.5831, 0.4301], ["Al", 0.7057, 0.3972, 0.0676], ["O", 0.7462, 0.3045, 0.1949], ["O", 0.6749, 0.698, 0.0206], ["O", 0.9823, 0.0556, 0.9016], ["O", 0.9093, 0.9532, 0.6246], ["O", 0.6943, 0.5442, 0.8021], ["Al", 0.0735, 0.6859, 0.9292], ["O", 0.8031, 0.7265, 0.6935], ["Al", 0.2766, 0.1606, 0.9789], ["Al", 0.0434, 0.8933, 0.5591], ["O", 0.5305, 0.0126, 0.8336], ["Al", 0.4236, 0.4554, 0.9504], ["O", 0.7645, 0.0811, 0.7693], ["Al", 0.666, 0.6497, 0.6605], ["O", 0.1397, 0.1878, 0.5626], ["O", 0.7862, 0.3374, 0.6827], ["O", 0.5532, 0.4055, 0.042], ["O", 0.6355, 0.9219, 0.645], ["Al", 0.3007, 0.8588, 0.0117], ["O", 0.2737, 0.5829, 0.2254], ["O", 0.2509, 0.9917, 0.9464], ["Al", 0.5841, 0.8837, 0.4942], ["O", 0.0521, 0.6148, 0.0791], ["O", 0.1779, 0.1745, 0.8446], ["O", 0.0963, 0.4221, 0.4526], ["O", 0.2278, 0.6143, 0.5709], ["Ti", 0.1152, 0.9781, 0.8441], ["O", 0.0357, 0.8436, 0.9122], ["O", 0.5383, 0.938, 0.3408], ["Al", 0.3573, 0.6798, 0.874], ["O", 0.9891, 0.4122, 0.2065], ["O", 0.5296, 0.6797, 0.2049], ["Al", 0.7579, 0.6812, 0.8824], ["O", 0.2295, 0.728, 0.959], ["O", 0.0222, 0.7355, 0.59], ["O", 0.3424, 0.3021, 0.4477], ["Ti", 0.0688, 0.5905, 0.5009], ["O", 0.3362, 0.0549, 0.3198], ["O", 0.7711, 0.0517, 0.001], ["Ti", 0.0238, 0.2248, 0.9516], ["O", 0.1039, 0.6114, 0.787]]}, "run_times": ["r²SCAN and HSE06 on the channel's crystal in our DFT code (4 atoms): 11 s on 16 vCPUs (Intel Xeon).", "melt, quench and vibrations of the glass with PET-MAD, 6 runs (114 atoms): 2,612 to 3,048 s each on 4 vCPUs (AMD EPYC).", "r²SCAN relaxation of the glass in our DFT code, 6 runs (114 atoms): 104 to 600 s each on 16 vCPUs (AMD EPYC, Intel Xeon).", "levels of the glass in our DFT code, once with HSE06 and twice with dielectric-dependent PBE0, 6 runs (114 atoms): 201 to 953 s each on 16 vCPUs (AMD EPYC).", "melt and quench of the insulator on the channel with PET-MAD, 10 runs (299 atoms): 693 to 1,829 s each on 16 vCPUs (AMD EPYC, Intel Xeon).", "r²SCAN relaxation of the stack in our DFT code, 10 runs (389 atoms): 298 to 948 s each on 16 vCPUs (AMD EPYC, Intel Xeon)."]}